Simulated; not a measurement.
{"formula": "BaSnO3", "space_group": "Pm-3m", "property": "lattice thermal conductivity", "of": {"temperature_K": 600}, "method": {"name": "the phonons' Boltzmann equation with three-phonon, four-phonon and isotope scattering, and wave-like tunnelling between branches, on forces from r²SCAN", "program": "The DFT code, phono3py 4.13 and FourPhonon 1.3, with our own scripts for the force constants", "known_error": "In our test of r²SCAN near 300 K on 7 crystals with such strongly damped phonons, it was typically a factor of 1.4 from the measured value, and mostly too low."}, "notes": ["The conductivity is a mean over directions, for the perfect lattice as it is at 0 K, whether or not that survives to this temperature.", "The force constants were fitted to the forces in 74 randomly displaced supercells, with Born charges found by perturbation theory with r²SCAN.", "The strongest bonds set the cubic forces' share, which says little of a loosely held atom.", "The carriers' medians are weighted by the heat that each mode carries, and that of the free path needn't be the product of the other two. These medians follow whichever modes still carry the heat, so more scattering can raise them.", "Branches are counted from the lowest at each wavevector.", "The phonons' mesh has 2,197 wavevectors, and a listed mode's share of the heat is that of all its equivalent wavevectors together. The modes nearest Γ also stand for the longer waves that the mesh misses, so their shares, and those of the lowest frequencies, depend on the mesh. The four-phonon rates are sampled at random, so the lifetime and share of a mode that is scattered mostly that way can be far off.", "Tunnelling between branches is in the conductivity, and is left out of the shares of the heat and of the medians.", "The grains' walls are taken to scatter every phonon.", "Wavevectors q are in the reciprocal axes of the conventional cell.", "The values leave out spin–orbit coupling.", "The remaining notes are on the crystal's structure and ground state.", "The gap of an oxide of Zn, Cd, In or tetravalent Sn in r²SCAN is often half the real one."], "caution": "Some of these results are doubtful; see the notes after them.", "values": {"conductivity_W_per_m_K": 4.0, "isotopically_pure_conductivity_W_per_m_K": 4.1, "conductivity_in_100_nm_grains_W_per_m_K": 3.4, "frequency_below_which_heat_is_carried_in_100_nm_grains_cm-1": {"50%": 132, "90%": 309}, "percent_of_heat_by_the_lowest_three_branches_in_100_nm_grains": 48, "lattice_thermal_diffusivity_mm2_per_s": 1.5, "isochoric_heat_capacity_MJ_per_m3_K": 2.78, "heat_carriers": {"median_free_path_nm": 6.7, "median_speed_km_per_s": 3.3, "median_lifetime_ps": 2.9, "percent_of_heat_capacity_that_carries_half_the_heat": 2.3}, "frequency_below_which_heat_is_carried_cm-1": {"50%": 90, "90%": 288}, "percent_of_heat_by_frequency_cm-1": {"0 to 100": 53, "100 to 200": 27, "200 to 300": 11, "300 to 400": 3, "400 to 500": 0, "500 to 600": 4, "over 600": 1}, "percent_of_heat_by_branch": {"1": 15, "2": 19, "3": 24, "4": 6, "5": 9, "6": 7, "7 to 15": 20}, "modes_that_carry_the_most_heat": [{"branch": 3, "at": "q = (1/13, 0, 0)", "equivalent_wavevectors": 6, "frequency_cm-1": 39, "speed_km_per_s": 6.1, "lifetime_ps": 20, "percent_of_heat": 5.8}, {"branch": 3, "at": "q = (1/13, 1/13, 0)", "equivalent_wavevectors": 12, "frequency_cm-1": 55, "speed_km_per_s": 5.9, "lifetime_ps": 11, "percent_of_heat": 5.4}, {"branch": 2, "at": "q = (1/13, 1/13, 0)", "equivalent_wavevectors": 12, "frequency_cm-1": 33, "speed_km_per_s": 3.6, "lifetime_ps": 20, "percent_of_heat": 3.6}, {"branch": 3, "at": "q = (2/13, 1/13, 0)", "equivalent_wavevectors": 24, "frequency_cm-1": 83, "speed_km_per_s": 5.0, "lifetime_ps": 6.0, "percent_of_heat": 3.3}, {"branch": 1, "at": "q = (1/13, 0, 0)", "equivalent_wavevectors": 6, "frequency_cm-1": 23, "speed_km_per_s": 3.6, "lifetime_ps": 30, "percent_of_heat": 3.2}, {"branch": 2, "at": "q = (1/13, 0, 0)", "equivalent_wavevectors": 6, "frequency_cm-1": 23, "speed_km_per_s": 3.6, "lifetime_ps": 30, "percent_of_heat": 3.2}, {"branch": 3, "at": "q = (1/13, 1/13, 1/13)", "equivalent_wavevectors": 8, "frequency_cm-1": 67, "speed_km_per_s": 5.8, "lifetime_ps": 9.7, "percent_of_heat": 2.7}, {"branch": 3, "at": "q = (2/13, 1/13, 1/13)", "equivalent_wavevectors": 24, "frequency_cm-1": 90, "speed_km_per_s": 4.8, "lifetime_ps": 4.9, "percent_of_heat": 2.3}], "heat_capacity_weighted_anharmonic_linewidth_percent_of_frequency": 5.5, "cubic_forces_at_classical_thermal_displacements_percent_of_harmonic": 21, "four_phonon_percent_of_heat_carrying_phonons_scattering": 20, "tunnelling_percent_of_conductivity": 10}, "structure": {"cell": {"a": 4.131}, "sites": [["Ba", "1a", 0, 0, 0], ["Sn", "1b", 0.5, 0.5, 0.5], ["O", "3c", 0, 0.5, 0.5]], "relaxed_in": "r²SCAN", "starting_structure": "a calculated one from the Open Quantum Materials Database"}, "measured": ["The measured thermal conductivity of the lattice is 13.2 W/(m K), at 300 K, by the 3ω method, on a single crystal (quoted by Chen et al., The Journal of Physical Chemistry C, 2018).", "Defects scatter too, so a real sample's value tends to lie below a perfect crystal's."], "ground_state": {"method": "r²SCAN", "program": "dft", "energy_above_hull_meV_per_atom": 0, "magnetic_order": "none"}, "notes_on_the_results": {"notes": ["The conductivity would be 28% higher without four-phonon scattering, and 2% lower in the relaxation-time approximation.", "Our own correction for the longest sound waves, which phono3py's mesh samples poorly, gives 9% of the conductivity.", "Tunnelling isn't calculated again for the mean values without four-phonon scattering, with one isotope of each element and in grains, but is held at 0.41 W/(m K).", "By the fitted force constants, the lowest optical mode at Γ is 132 cm⁻¹, with 55% of its kinetic energy on Ba, 30% on Sn and 15% on O; and the lowest mode of the waves that double the cell, at R, is 68 cm⁻¹, with 100% of its kinetic energy on O.", "At 600 K its phonons are strongly damped. Heat then also shifts their frequencies, which is left out, and can change the value by a third or more.", "A separate calculation of its harmonic spectrum, by frozen waves, found no imaginary mode at its own wavevectors.", "The remaining notes are on the crystal's structure and ground state.", "The crystal's relaxation began in space group I4/mcm with 10 atoms in the primitive cell, and ended within 0.03 Å of the higher symmetry of space group Pm-3m."]}, "run_times": {"this_property": ["Drawing of randomly displaced supercells: 1 s on 4 vCPUs (AMD EPYC).", "r²SCAN single point, 74 runs: from 8 s (20 atoms, 16 k-points) to 22 s (30 atoms, 18 k-points) on 4 vCPUs (AMD EPYC), summing to 18 min.", "r²SCAN single point, 4 runs (30 atoms): from 11 s (36 k-points) to 15 s (48 k-points) on 16 vCPUs (AMD EPYC), summing to 52 s.", "r²SCAN DFPT permittivity and Born charges with their ground state (5 atoms, 256 k-points, further k-points of its own for the field's response): 16 s on 4 vCPUs (AMD EPYC).", "phono3py and FourPhonon, phonon Boltzmann transport with three-phonon scattering and randomly sampled four-phonon processes, after a fit of force constants to given forces (5 atoms, 2,197 three-phonon q-points): 72 s on 16 vCPUs (AMD EPYC).", "Together these used 1.8 vCPU-hours."]}}